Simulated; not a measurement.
{"formula": "BaCaMgAs2", "space_group": "Cmc2_1", "property": "dielectric response", "method": {"name": "r²SCAN perturbation theory for the field, and r²SCAN+rVV10 finite displacements for the vibrations, at 0 K", "program": "dft", "known_error": "In our tests against measurements, in r²SCAN, electronic permittivities of main-group and closed-shell compounds were typically 4% too high (65 crystals), and static ones under 20 were 4% off (85, mostly measured at room temperature)."}, "notes": ["In our tests on crystals that have gaps under 1.5 eV and no Pb or Bi, the electronic permittivity was up to 40% off.", "The indices and the reflectance, at normal incidence, hold well below the gap and above the vibrations, and the polarisability is by Clausius and Mossotti's relation. A single permittivity is a mean over directions, and the single index and the reflectance follow from the mean electronic permittivity. The principal indices are listed lowest first, and the birefringence is their spread.", "Tensors have x along a and y in the plane of a and b, and a Born tensor is that of the atom at its site's listed position, with a row for each direction of the field. An element's sites are numbered in the structure's order.", "The listed frequencies are harmonic, at Γ and transverse, with each degenerate set given once. Stability away from Γ wasn't calculated.", "The static permittivity is for a cell that keeps its shape, so it leaves out any part from a piezoelectric strain."], "caution": "Some of these results are doubtful; see the notes after them.", "values": {"static_permittivity": 16.6, "electronic_permittivity": 8.09, "ionic_permittivity": 8.52, "refractive_index": 2.84, "principal_refractive_indices": [2.827, 2.844, 2.861], "birefringence": 0.035, "reflectance_below_the_gap": 0.23, "electronic_polarisability_Å3_per_formula_unit": 23.4, "static_permittivity_tensor": [[15.3, 0, 0], [0, 16.8, 0], [0, 0, 17.7]], "electronic_permittivity_tensor": [[8.09, 0, 0], [0, 8.19, 0], [0, 0, 7.99]], "born_charges_e": [{"site": "Ba", "mean": 2.68, "tensor": [[2.43, 0, 0], [0, 3.31, 0.28], [0, 0.3, 2.29]]}, {"site": "Ca", "mean": 2.08, "tensor": [[2.37, 0, 0], [0, 1.71, 0.16], [0, 0.14, 2.15]]}, {"site": "Mg", "mean": 1.62, "tensor": [[1.8, 0, 0], [0, 1.48, 0.15], [0, -0.01, 1.59]]}, {"site": "As1", "mean": -3.19, "tensor": [[-3.18, 0, 0], [0, -3.45, 0.11], [0, -0.02, -2.94]]}, {"site": "As2", "mean": -3.19, "tensor": [[-3.42, 0, 0], [0, -3.05, -0.29], [0, -0.14, -3.09]]}], "infrared_active_frequencies_cm-1": [65, 78, 80, 82, 96, 106, 117, 119, 129, 150, 155, 163, 165, 178, 185, 185, 201, 210, 255, 278, 279, 293], "permittivity_that_each_adds": [1.38, 0.76, 0.03, 0.03, 0.32, 0.02, 1.79, 0.45, 0.02, 0.15, 0.01, 0.04, 0.23, 0.84, 0.01, 1.41, 0.31, 0.26, 0.07, 0.16, 0.02, 0.21], "other_optical_frequencies_cm-1": [66, 114, 130, 162, 292], "highest_polar_longitudinal_frequency_cm-1": 310}, "structure": {"cell": {"a": 4.451, "b": 17.702, "c": 7.095}, "sites": [["Ba", "4a", 0, 0.1983, 0], ["Ca", "4a", 0, 0.0257, 0.2939], ["Mg", "4a", 0, 0.4071, 0.127], ["As", "4a", 0, 0.1631, 0.5312], ["As", "4a", 0, 0.4455, 0.5034]], "relaxed_in": "r²SCAN+rVV10", "starting_structure": "a calculated one from the Open Quantum Materials Database"}, "ground_state": {"method": "r²SCAN+rVV10", "program": "dft", "energy_above_hull_meV_per_atom": 0, "magnetic_order": "none"}, "notes_on_the_results": {"notes": ["The least direct gap is only 1.20 eV in r²SCAN+rVV10, whose gaps are usually too narrow, so the electronic permittivity and the figures that grow with it may be too large. In our tests r²SCAN's ε∞ was 7% above measurement in GaAs, but 29% in Cu₂O, whose band edge has d states.", "Of the 8.52 that the ions add to the mean permittivity, 1.79 comes from the vibration at 117 cm⁻¹ (kinetic energy 55% Ba and 42% As), 1.41 from that at 185 cm⁻¹ (67% Ca and 32% As) and 1.38 from that at 65 cm⁻¹ (62% Ba and 26% As). The polar vibrations' mean frequency, weighted by what each adds and taken over inverse squares, is 106 cm⁻¹.", "The lowest optical vibration's kinetic energy is 62% Ba and 26% As, and the highest one's 83% Mg and 13% As.", "The remaining notes are on the crystal's structure and ground state.", "At its size, the gap in r²SCAN+rVV10 is typically 20 to 40% too narrow, by our tests, and can be under half the real one."]}, "run_times": {"this_property": ["r²SCAN+rVV10 finite-difference Γ-point phonons with their ground state (10 atoms, 120 k-points): 94 s on 16 vCPUs (AMD EPYC).", "r²SCAN DFPT permittivity and Born charges with their ground state (10 atoms, 120 k-points, further k-points of its own for the field's response): 36 s on 16 vCPUs (AMD EPYC).", "Together these used 35 vCPU-minutes."]}}